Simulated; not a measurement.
{"formula": "Pr2ZnPdO6", "space_group": "P2_1/c", "property": "effective masses", "method": {"name": "r²SCAN without spin–orbit coupling or phonons, as the bare bands' conductivity masses, averaged over each edge's carriers at 300 K", "program": "Our DFT code and BoltzTraP2 26.3.1", "known_error": "We have no test on the edges of a gap that may lie between d levels, whose masses depend strongly on the functional."}, "notes": ["A carrier's mass is the harmonic mean over directions.", "The distance to the next band is the least at one k-point, among the states within 0.1 eV of the edge.", "Real 4f levels, which are left out, can lie within the gap, and then take the place of a band edge.", "Coordinates of k are in the reciprocal axes of the conventional cell.", "The remaining notes are on the crystal's structure and ground state.", "Pr is calculated as trivalent, with its 4f electrons held in the core, so their moment and levels are left out. Its PAW file is pslibrary's, regenerated with an added f projector that was set by agreement with VASP.", "Pr's filled 4f level can really lie above the anions' bands, and narrow the gap greatly.", "The gap of an oxide of Zn, Cd, In or tetravalent Sn in r²SCAN is often half the real one."], "caution": "Some of these results are doubtful; see the notes after them.", "structure": {"cell": {"a": 5.512, "b": 5.7, "c": 9.584, "beta": 125.06}, "sites": [["Pr", "4e", 0.2637, 0.0581, 0.7496], ["Zn", "2a", 0, 0, 0], ["Pd", "2d", 0.5, 0, 0.5], ["O", "4e", 0.1632, 0.0226, 0.2525], ["O", "4e", 0.2543, 0.702, 0.047], ["O", "4e", 0.349, 0.2097, 0.048]], "relaxed_in": "r²SCAN", "starting_structure": "a calculated one from the Alexandria database"}, "values": {"electron_mass_mₑ": 1.6, "electron_masses_by_direction_mₑ": {"at 4° from the normal to the ab plane": 1.4, "along b": 1.4, "at 4° from a": 1.9}, "electron_density_of_states_mass_mₑ": 2.9, "effective_density_of_conduction_states_at_300_K_per_cm3": 1.3e+20, "conduction_bottom_at": "zone-boundary point k = (0.5, 0.5, −0.5)", "distance_to_the_next_conduction_band_eV": 0.0, "hole_mass_mₑ": 2.8, "hole_masses_by_direction_mₑ": {"at 15° from the normal to the bc plane": 2.3, "along b": 2.7, "at 15° from c": 3.5}, "hole_density_of_states_mass_mₑ": 4.4, "effective_density_of_valence_states_at_300_K_per_cm3": 2.3e+20, "valence_top_at": "zone-boundary point k = (0.5, 0.5, −0.5)", "distance_to_the_next_valence_band_eV": 0.0}, "ground_state": {"method": "r²SCAN", "program": "our DFT code", "energy_above_hull_meV_per_atom": 0, "magnetic_order_without_4f_moments": "none"}, "notes_on_the_results": {"notes": ["Two bands meet at the conduction bottom, to within 5 meV.", "Two bands meet at the valence top, to within 5 meV.", "The gap of these bands, 1.73 eV, is well under HSE06's, 2.96, so their edges may be other states than the real ones, or have other shapes."]}, "run_times": {"this_property": ["Our DFT code, r²SCAN single point with band energies, 5 runs (20 atoms, 36 k-points): from 10 s (bands at 67 k-points) to 33 s (bands at 280 k-points) on 16 vCPUs (Intel Xeon), summing to 1.9 min.", "BoltzTraP2, band interpolation and Boltzmann transport (20 atoms, 8 bands, 580 irreducible k-points): 8 s on 4 vCPUs (AMD EPYC).", "Together these used 30 vCPU-minutes."]}}